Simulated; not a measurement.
{"material": "amorphous SiO₂/largely crystalline HfO₂ with an oxide layer of 75% Lu and 25% V", "family": "dipole layers between amorphous silica and largely crystalline hafnia", "design": {"dopant": "Lu", "codopant": "V", "share": 25}, "added_cations_1e14_per_cm2": {"Lu": 5.44, "V": 1.81}, "method": "Learned potentials made this structure. NEP89 quenched the two films, and PET-MAD relaxed them, and then, with every mass set to 25 u, melted the middle of the stack at 5000 K, held it at 3200 K for 4.5 ps, cooled it to 1400 K in 9 ps and then to 100 K, and relaxed it. r²SCAN at 500 eV (PAW, Γ point, dipole correction) then relaxed it for up to 12 steps, towards 0.12 eV/Å. Atoms tagged 0 stayed where the potentials put them, and those tagged 2 moved as one body. The undoped stacks' and crystalline oxides' values were calculated beforehand in the DFT code, with the same PAW files. A threshold shift is the vacuum step of a blank, which is the same stack with a layer of HfO₂, less this stack's.", "check_against_measurements": "This method missed its check: for six elements, differences between mean shifts were 0.32 V off, where 0.25 was allowed and predicting no change gives 0.44. That supports a large change's direction, and not its size. The other quantities are unchecked. No measured shift was compared for Lu. No measured shift was compared for V.", "limits": "There is no silicon channel, gate metal or fixed charge, and the layer was put at the interface by hand. The potentials have no explicit long-range electrostatics. PET-MAD's energies favour large dipoles more than r²SCAN's do, so it probably exaggerates differences between layers. The slab's free faces can set its gap. The melt's height is fixed by an assumed volume for each oxide, which the added thickness mostly repeats.", "note": "This is one small glass. Its step scatters from glass to glass by 0.6 to 1.2 V, depending on the layer, so only the mean of many is a prediction. A state's shares are as the DFT code divides it among the atoms, and another division would give other shares.", "zero_of_the_shifts": "The blank only adds HfO₂ to HfO₂, which should shift nothing, yet its vacuum step lies 0.26 ± 0.05 V from that of the stack with no layer, for an unknown cause. So the zero of these shifts is unsure by about that much, and those from the blank were mostly more negative than the measured ones. This layer's mean shift is negative from the blank and positive from the stack with no layer, so the calculation doesn't show which way it moves a threshold.", "threshold_shift_of_all_cells_V": {"mean": -0.107, "standard_error": 0.081, "cells": 127, "mean_from_the_stack_with_no_layer": 0.166}, "r2SCAN": {"vacuum_step_hafnia_less_silica_eV": -0.07, "slab_gap_eV": 1.739, "highest_filled_state_shares": {"O": 0.93, "Si": 0.0, "Hf": 0.06, "Lu": 0.0, "V": 0.01}, "lowest_empty_state_shares": {"O": 0.29, "Si": 0.02, "Hf": 0.0, "Lu": 0.01, "V": 0.69}, "threshold_shift_V": -1.557, "largest_force_left_eV_per_angstrom": 0.101, "dopants": {"Lu": {"effective_coordination_number": 5.07, "oxygen_bond_angstrom": 2.194, "share_of_its_oxygens_on_Si": 0.71, "share_of_its_oxygens_on_Hf": 0.29}, "V": {"effective_coordination_number": 3.86, "oxygen_bond_angstrom": 1.695, "share_of_its_oxygens_on_Si": 0.62, "share_of_its_oxygens_on_Hf": 0.12}}, "Si_O_Si_bridges": 34, "oxygens_on_one_Si": 27, "O_O_bonds": 0}, "structure_from_the_learned_potentials": {"cell_angstrom": [10.5, 10.5, 29.0], "elements": "O O O Si O Si Si Si O O O O O O Si O Si Si O O O O O O Si O Si O O Si Si Si O Si O O O Si Si O O O O O O O O Si O O O Si O Si O O O O O O Si O Si O Si O Si O Si O Si O O O O O O O Hf O O O O O O Hf Hf Hf O Hf O Hf O O Hf O O O O O O O O O O Hf O O Hf O O O O Hf O Hf Hf O O O O Hf O Hf O O Hf O O O Hf Hf O O Hf Hf Hf Hf O Hf Hf O O Hf O O Lu O O Lu V O O O O O O Lu V O Lu O Lu O O Lu", "tags": "1010001111111110011110001100010101011111001110111010111000000010011100001121121121221222111112221212112112221122111122222121122111112122222122211111111111111111111111", "positions_angstrom": [[3.981, 8.259, 10.691], [4.009, 0.845, 5.621], [1.406, 7.984, 9.551], [4.506, 9.771, 5.736], [3.148, 3.468, 6.088], [2.521, 4.906, 6.685], [3.201, 5.032, 9.66], [9.835, 1.032, 9.281], [4.685, 10.408, 13.386], [10.273, 4.361, 10.585], [1.643, 10.01, 11.543], [8.574, 5.122, 15.694], [2.042, 5.674, 10.608], [0.105, 6.773, 11.89], [8.173, 1.508, 15.006], [4.399, 2.02, 7.981], [7.486, 9.611, 5.927], [4.062, 2.283, 9.525], [1.498, 7.174, 15.29], [3.368, 1.011, 10.342], [6.188, 7.291, 11.441], [7.993, 0.663, 5.786], [10.472, 0.589, 6.17], [8.596, 8.468, 5.513], [5.143, 7.203, 10.216], [7.992, 3.204, 10.3], [9.773, 7.464, 6.069], [3.448, 8.718, 5.025], [9.188, 4.302, 8.198], [4.368, 10.169, 14.942], [3.411, 1.947, 6.683], [8.852, 4.504, 9.776], [0.634, 7.739, 5.179], [1.791, 0.993, 11.025], [2.069, 1.305, 7.342], [0.615, 2.877, 17.811], [1.122, 4.614, 12.862], [8.162, 6.511, 15.083], [0.669, 5.327, 11.484], [8.98, 0.611, 10.551], [2.666, 6.396, 5.977], [0.243, 10.16, 8.566], [9.281, 8.556, 10.056], [3.001, 3.444, 9.866], [8.86, 1.318, 13.473], [9.349, 5.873, 5.996], [5.938, 9.863, 9.623], [3.047, 7.443, 14.891], [8.15, 5.853, 10.152], [8.902, 1.745, 8.064], [5.45, 2.706, 10.129], [9.834, 4.478, 6.71], [4.543, 5.668, 10.323], [5.463, 6.06, 16.146], [0.711, 1.627, 9.929], [1.863, 9.152, 6.865], [10.144, 7.732, 7.646], [6.03, 9.548, 5.154], [9.42, 3.087, 5.904], [0.948, 4.583, 6.858], [9.185, 1.55, 6.464], [3.348, 5.159, 8.042], [6.643, 2.974, 11.163], [7.209, 9.273, 7.49], [2.166, 7.961, 5.75], [3.195, 9.054, 15.057], [10.477, 8.392, 9.069], [6.343, 4.048, 12.257], [1.078, 0.036, 7.226], [4.611, 9.432, 7.333], [5.838, 8.989, 8.288], [5.655, 7.423, 8.676], [3.478, 6.974, 13.375], [5.866, 2.665, 18.194], [1.7, 4.358, 23.923], [2.912, 3.609, 19.67], [5.651, 7.944, 20.442], [4.139, 0.849, 23.973], [1.227, 2.692, 19.747], [0.238, 4.437, 20.305], [1.735, 2.611, 21.966], [5.879, 5.396, 17.547], [1.699, 0.858, 23.919], [6.952, 7.852, 23.924], [2.281, 0.941, 18.657], [5.576, 4.352, 22.45], [0.328, 4.354, 22.448], [8.245, 6.101, 23.548], [3.576, 3.421, 16.836], [7.032, 2.562, 19.738], [6.511, 8.023, 18.17], [9.596, 6.193, 19.855], [5.536, 4.968, 14.96], [4.142, 4.351, 23.974], [5.576, 0.85, 22.451], [9.389, 0.854, 23.975], [0.693, 0.622, 16.265], [1.737, 9.602, 21.965], [3.757, 1.037, 15.619], [9.392, 4.353, 23.973], [0.303, 9.298, 18.031], [9.902, 6.144, 17.886], [9.708, 2.605, 22.158], [6.661, 7.096, 15.681], [8.073, 4.921, 19.275], [8.243, 9.6, 23.549], [9.713, 9.606, 22.16], [4.46, 2.6, 22.16], [7.029, 9.3, 19.824], [8.116, 10.006, 18.209], [6.986, 6.103, 21.964], [9.711, 6.103, 22.154], [0.53, 7.709, 20.332], [4.448, 4.034, 18.545], [8.2, 7.587, 20.051], [0.461, 7.563, 16.95], [8.242, 2.602, 23.55], [4.461, 9.6, 22.157], [6.988, 9.597, 21.966], [6.951, 4.355, 23.92], [1.701, 7.851, 23.917], [7.286, 8.959, 16.579], [1.737, 6.099, 21.961], [2.147, 1.778, 16.772], [1.854, 6.76, 18.088], [4.462, 6.1, 22.157], [0.325, 0.856, 22.45], [0.38, 0.871, 20.354], [6.295, 0.732, 20.229], [5.811, 4.252, 20.28], [1.467, 9.775, 19.621], [9.575, 0.798, 17.396], [9.393, 7.851, 23.97], [3.048, 8.633, 19.777], [0.328, 7.852, 22.445], [5.58, 7.85, 22.45], [2.992, 6.1, 23.546], [2.991, 2.602, 23.549], [4.141, 7.85, 23.974], [6.386, 6.281, 19.494], [2.993, 9.599, 23.548], [6.985, 2.601, 21.967], [6.948, 0.851, 23.92], [2.582, 6.78, 19.868], [5.679, 9.718, 15.786], [8.72, 2.211, 18.706], [2.025, 7.95, 11.545], [8.993, 7.788, 15.777], [3.74, 3.61, 13.42], [4.887, 10.128, 11.37], [8.155, 0.541, 12.098], [1.782, 1.989, 12.278], [1.639, 2.881, 14.942], [7.79, 6.515, 13.504], [6.663, 1.398, 11.792], [6.686, 1.975, 14.828], [7.751, 9.504, 12.408], [9.179, 4.084, 17.418], [2.091, 3.277, 13.421], [8.407, 0.062, 15.764], [8.415, 7.356, 11.557], [4.298, 5.994, 19.306], [5.556, 5.8, 12.974], [4.045, 6.798, 16.032], [9.052, 2.368, 16.051], [4.896, 2.906, 15.196]]}, "structure_after_r2SCAN": {"cell_angstrom": [10.5, 10.5, 29.0], "elements": "O O O Si O Si Si Si O O O O O O Si O Si Si O O O O O O Si O Si O O Si Si Si O Si O O O Si Si O O O O O O O O Si O O O Si O Si O O O O O O Si O Si O Si O Si O Si O Si O O O O O O O Hf O O O O O O Hf Hf Hf O Hf O Hf O O Hf O O O O O O O O O O Hf O O Hf O O O O Hf O Hf Hf O O O O Hf O Hf O O Hf O O O Hf Hf O O Hf Hf Hf Hf O Hf Hf O O Hf O O Lu O O Lu V O O O O O O Lu V O Lu O Lu O O Lu", "tags": "1010001111111110011110001100010101011111001110111010111000000010011100001121121121221222111112221212112112221122111122222121122111112122222122211111111111111111111111", "positions_angstrom": [[3.99, 8.295, 10.689], [4.009, 0.845, 5.621], [1.428, 7.972, 9.522], [4.506, 9.771, 5.736], [3.148, 3.468, 6.088], [2.521, 4.906, 6.685], [3.22, 5.036, 9.657], [9.834, 1.032, 9.268], [4.567, 10.28, 13.348], [10.25, 4.312, 10.625], [1.489, 9.975, 11.457], [8.414, 4.978, 15.643], [2.012, 5.659, 10.531], [0.118, 6.713, 11.877], [8.143, 1.373, 14.948], [4.399, 2.02, 7.981], [7.486, 9.611, 5.927], [4.04, 2.22, 9.528], [1.39, 7.085, 15.182], [3.27, 0.961, 10.282], [6.209, 7.304, 11.432], [7.993, 0.663, 5.786], [10.472, 0.589, 6.17], [8.596, 8.468, 5.513], [5.147, 7.234, 10.226], [7.969, 3.156, 10.276], [9.773, 7.464, 6.069], [3.448, 8.718, 5.025], [9.188, 4.302, 8.198], [4.273, 10.075, 14.911], [3.411, 1.947, 6.683], [8.847, 4.463, 9.785], [0.634, 7.739, 5.179], [1.716, 0.966, 10.999], [2.069, 1.305, 7.342], [0.424, 2.697, 17.743], [1.295, 4.578, 12.815], [8.065, 6.379, 15.03], [0.706, 5.266, 11.488], [8.989, 0.565, 10.524], [2.666, 6.396, 5.977], [0.243, 10.16, 8.566], [9.294, 8.529, 10.044], [3.088, 3.45, 9.906], [8.945, 1.257, 13.462], [9.349, 5.873, 5.996], [5.956, 9.86, 9.616], [2.945, 7.36, 14.821], [8.127, 5.808, 10.138], [8.902, 1.745, 8.064], [5.454, 2.393, 10.194], [9.834, 4.478, 6.71], [4.542, 5.698, 10.324], [5.344, 5.951, 16.043], [0.693, 1.669, 9.884], [1.863, 9.152, 6.865], [10.144, 7.732, 7.646], [6.03, 9.548, 5.154], [9.42, 3.087, 5.904], [0.948, 4.583, 6.858], [9.185, 1.55, 6.464], [3.348, 5.159, 8.042], [6.65, 2.862, 11.165], [7.209, 9.273, 7.49], [2.166, 7.961, 5.75], [3.098, 8.966, 15.046], [10.498, 8.391, 9.065], [6.244, 3.994, 12.159], [1.078, 0.036, 7.226], [4.611, 9.432, 7.333], [5.838, 8.989, 8.288], [5.655, 7.423, 8.676], [3.428, 6.932, 13.309], [5.663, 2.608, 17.907], [1.498, 4.256, 23.791], [2.69, 3.613, 19.625], [5.476, 7.862, 20.303], [3.937, 0.747, 23.841], [1.055, 2.583, 19.668], [0.021, 4.32, 20.173], [1.534, 2.51, 21.835], [5.716, 5.286, 17.448], [1.497, 0.756, 23.788], [6.75, 7.751, 23.792], [2.155, 0.861, 18.61], [5.375, 4.25, 22.318], [0.127, 4.253, 22.316], [8.043, 5.999, 23.416], [3.308, 3.361, 16.815], [6.777, 2.43, 19.562], [6.413, 7.892, 18.05], [9.408, 6.108, 19.757], [5.432, 4.825, 14.891], [3.94, 4.249, 23.842], [5.375, 0.748, 22.319], [9.188, 0.752, 23.844], [0.576, 0.474, 16.205], [1.536, 9.501, 21.834], [3.693, 0.944, 15.62], [9.191, 4.251, 23.842], [0.17, 9.184, 17.949], [9.8, 6.042, 17.8], [9.506, 2.504, 22.026], [6.539, 6.984, 15.546], [7.888, 4.877, 19.15], [8.041, 9.499, 23.417], [9.511, 9.504, 22.028], [4.258, 2.499, 22.028], [6.865, 9.193, 19.715], [7.979, 9.91, 18.119], [6.785, 6.002, 21.833], [9.509, 6.002, 22.022], [0.369, 7.6, 20.2], [4.209, 3.997, 18.482], [8.046, 7.52, 19.989], [0.362, 7.458, 16.862], [8.04, 2.501, 23.419], [4.26, 9.498, 22.026], [6.786, 9.496, 21.835], [6.75, 4.253, 23.789], [1.499, 7.75, 23.785], [7.21, 8.85, 16.483], [1.536, 5.998, 21.83], [2.011, 1.665, 16.689], [1.751, 6.657, 17.972], [4.26, 5.999, 22.026], [0.124, 0.755, 22.318], [0.171, 0.751, 20.212], [6.058, 0.635, 20.074], [5.612, 4.108, 20.123], [1.333, 9.672, 19.536], [9.487, 0.689, 17.375], [9.191, 7.749, 23.838], [2.889, 8.505, 19.714], [0.127, 7.75, 22.314], [5.378, 7.748, 22.319], [2.791, 5.998, 23.414], [2.79, 2.501, 23.417], [3.94, 7.748, 23.842], [6.222, 6.201, 19.366], [2.791, 9.498, 23.416], [6.783, 2.5, 21.836], [6.747, 0.75, 23.789], [2.405, 6.665, 19.782], [5.599, 9.627, 15.731], [8.5, 2.132, 18.643], [2.021, 7.942, 11.543], [8.889, 7.649, 15.711], [3.682, 3.251, 13.717], [4.89, 10.213, 11.342], [8.253, 0.451, 12.108], [1.737, 1.925, 12.268], [1.343, 2.756, 14.934], [7.77, 6.388, 13.438], [6.76, 1.318, 11.867], [6.653, 1.793, 14.688], [7.876, 9.419, 12.476], [9.064, 3.978, 17.384], [2.051, 3.138, 13.503], [8.361, -0.078, 15.685], [8.443, 7.309, 11.535], [4.136, 5.925, 19.195], [5.581, 5.767, 12.941], [3.929, 6.685, 15.948], [8.93, 2.256, 16.032], [5.017, 2.753, 15.559]]}, "run_times": ["melt and quench of 2 cells with the learned potential PET-MAD, 64 runs (166 atoms): 2,154 to 5,784 s each on 4 vCPUs (AMD EPYC, Intel Xeon).", "r²SCAN relaxation, 128 runs (166 atoms): 105 to 1,331 s each on 16 vCPUs (AMD EPYC, Intel Xeon).", "HSE06 single point, 4 runs (166 atoms): 448 to 877 s each on 16 vCPUs (AMD EPYC, Intel Xeon)."]}